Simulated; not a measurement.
{"formula": "SCl2", "space_group": "P2_12_12_1", "property": "relaxed structure and formation energy", "method": {"name": "r²SCAN+rVV10", "program": "dft", "known_error": "On crystals of molecules or chains in our tests, it missed measured formation enthalpies by 0.07 eV per atom and volumes by 3% on average. Its competing phases and elements may have used any of our builds. Put on one zero, their energies agreed within 0.13 meV per atom in nine of ten, but about one magnetic run in fifty ended in another state."}, "notes": ["The hull is built from a list of measured and predicted phases of these elements, in the same method. Most of those were relaxed by a learned potential and then loosely by DFT, which in a few left the potential's cell as it was.", "The cohesive energy is relative to free atoms, and not to free molecules.", "A label such as S1 counts that element's sites, in the structure's order.", "Our list of phases has no other structure of this formula, so none was compared.", "In a crystal of molecules, the gap in r²SCAN+rVV10 was typically 35 to 45% narrower than by G₀W₀ in our tests."], "caution": "Some of these results are doubtful; see the notes after them.", "structure": {"cell": {"a": 3.935, "b": 9.08, "c": 16.913}, "sites": [["S", "4a", 0.1292, 0.2088, 0.3552], ["S", "4a", 0.2342, 0.3031, 0.8096], ["Cl", "4a", 0.0227, 0.52, 0.0917], ["Cl", "4a", 0.0288, 0.2974, 0.921], ["Cl", "4a", 0.0585, 0.4982, 0.7669], ["Cl", "4a", 0.0684, 0.8646, 0.0734]], "relaxed_in": "r²SCAN+rVV10", "before_relaxation": {"source": "a calculated one from the Materials Project", "space_group": "P2_12_12_1", "cell": {"a": 5.181, "b": 9.731, "c": 16.824}, "sites": [["S", "4a", 0.085, 0.2103, 0.3478], ["S", "4a", 0.2142, 0.301, 0.8066], ["Cl", "4a", 0.0039, 0.5349, 0.0936], ["Cl", "4a", 0.0343, 0.2768, 0.9147], ["Cl", "4a", 0.0617, 0.4794, 0.765], ["Cl", "4a", 0.0703, 0.8597, 0.0841]]}}, "values": {"formation_energy_eV_per_atom": -0.251, "energy_above_hull_meV_per_atom": 61, "cohesive_energy_eV_per_atom": 2.15, "band_gap_eV": 2.24, "gap_is_direct": false, "least_direct_gap_eV": 2.31, "density_g_per_cm3": 2.26, "volume_Å3_per_atom": 25.18, "magnetic_order": "none", "dimensions_of_bonding": 0, "is_polar": false, "nearest_neighbours_Å": {"S–Cl": 2.02}, "neighbours": {"S1": "2 Cl at 2.02 and 2.03 Å (102° apart)", "S2": "2 Cl at 2.03 and 2.05 Å (102° apart)", "Cl1": "1 S at 2.03 Å", "Cl2": "1 S at 2.05 Å", "Cl3": "1 S at 2.03 Å", "Cl4": "1 S at 2.02 Å"}, "lowest_mixture_of_other_formulas": [{"formula": "SCl4", "space_group": "C2/c", "share_of_atoms": 0.556, "formation_energy_eV_per_atom": -0.347, "structure_is_by_analogy": true}, {"formula": "S2Cl2", "space_group": "Fdd2", "share_of_atoms": 0.444, "formation_energy_eV_per_atom": -0.269, "structure_is_from": "the Materials Project"}], "energy_above_that_mixture_meV_per_atom": 61}, "notes_on_the_results": {"notes": ["DFT reaches this structure both by itself and after a learned potential has taken the relaxation's first steps. No distortion of lower symmetry was looked for, except any that an order of spins or orbitals brings, so the crystal may be unstable against one.", "The crystal's relaxation moved far from the starting structure.", "The strongest bonds, judged by their lengths, form separate SCl₂ groups, and the shortest contact between those is S–S at 3.19 Å.", "The formation energy is relative to orthorhombic S₈ and Cl₂ molecules.", "No moments survive from a start with parallel spins.", "The band gap is indirect, from the zone-boundary point k = (0.5, 0.5, 0) to Γ. The least direct gap lies at a point near k = (0.09, 0, 0). Here k is in the reciprocal axes of the conventional cell."]}, "run_times": {"relaxation_and_ground_state": ["r²SCAN+rVV10 single point, 2 runs (24 atoms, spin-polarised): 10 s (16 k-points) and 12 s (12 k-points) on 16 vCPUs (AMD EPYC).", "r²SCAN+rVV10 relaxation, 5 runs (24 atoms): from 6 s (16 k-points, 2 steps) to 22 s (16 k-points, 9 steps) on 16 vCPUs (AMD EPYC), summing to 64 s.", "r²SCAN+rVV10 single point with band energies, 2 runs (24 atoms, 16 k-points): 13 s (bands at 26 k-points) and 18 s (bands at 43 k-points) on 16 vCPUs (AMD EPYC).", "Together these used 31 vCPU-minutes."]}}